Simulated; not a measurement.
{"formula": "Na2UTe2O10", "space_group": "C2/m", "property": "large polarons", "method": {"name": "r²SCAN, by Fröhlich's model and Feynman's solution of it, from the band masses, the Born charges and the vibrations at Γ", "program": "dft", "known_error": "In our tests on six simple semiconductors and halides, the electrons' coupling lay within 20% of the value that follows from measurements in five (listed by Devreese, arXiv:cond-mat/0004497) and was half of it in CuCl (whose measured phonon we took from memory), and holes, edges of d or f bands and compounds of Pb, Bi or Po weren't tested."}, "notes": ["Spin–orbit coupling is left out. Where an edge is made of the levels of U or Te, other than s levels, it can change that carrier's mass severalfold, and the other values change with the mass.", "Masses are in electron masses, at the polar phonons' energy from each band edge, and α is the Fröhlich coupling. The model leaves out short-range forces, which can trap a carrier whatever its α.", "Here k is in the reciprocal vectors of the cell that is given.", "The remaining notes are on the crystal's structure and ground state.", "Where empty 5f levels set the gap, that in r²SCAN can be far narrower than a hybrid functional's, and we haven't tested it against measurement.", "With spin–orbit coupling a gap in r²SCAN is usually too narrow, so it needn't be nearer the real one than the gap without."], "caution": "Some of these results are doubtful; see the notes after them.", "values": {"electron_frohlich_coupling": null, "electron_polaron_binding_meV": null, "electron_polaron_mass_m_e": null, "hole_frohlich_coupling": null, "hole_polaron_binding_meV": null, "hole_polaron_mass_m_e": null, "mean_longitudinal_polar_phonon_meV": 60}, "structure": {"cell": {"a": 12.559, "b": 3.894, "c": 8.565, "beta": 91.88}, "sites": [["Na", "4i", 0.282, 0, 0.2128], ["U", "2a", 0, 0, 0], ["Te", "4i", 0.4337, 0, 0.6477], ["O", "4i", 0.0486, 0, 0.3109], ["O", "4i", 0.1435, 0, 0.9816], ["O", "4i", 0.2943, 0, 0.693], ["O", "4i", 0.416, 0, 0.422], ["O", "4i", 0.4997, 0, 0.8544]], "relaxed_in": "r²SCAN", "starting_structure": "a calculated one from the Open Quantum Materials Database"}, "ground_state": {"method": "r²SCAN", "program": "dft", "energy_above_hull_meV_per_atom": 28, "magnetic_order": "none"}, "notes_on_the_results": {"notes": ["ε∞ is 3.55 and ε₀ is 10.2, and 1/ε∞ − 1/ε₀, as a mean over directions, is 0.182. The longitudinal polar modes that screen most lie between 26 and 106 meV. One mean stands for them only roughly.", "Electrons, at the zone-boundary point k = (0, 0, 0.5): the conductivity mass is 15, and α uses ⟨√m⟩² = 35, over 2 bands. Summed over the polar modes, α is 17.47, and with a mean phonon of 57 meV the length √(ħ/2mω) is 1.4 Å. The polaron is bound by 1990 meV, and its mass is 170000. With the band's anisotropy, the coupling is taken to add to the polaron's mass as α = 27.93 would in a round band. The bands' mixing, which is left out, would make the polaron heavier. By direction and band, the masses run from about 3.8 to 470 or more, so one mass stands for them only roughly. The polaron's binding and mass are unsure, since so strongly coupled a carrier may well trap itself and hop, which a large polaron's model doesn't describe. None of these numbers for the electrons counts as a value, since in r²SCAN another valley at a point near k = (0.95, 0, −0.5), or a flat stretch of the band, lies within 0.05 eV of their edge, and the model leaves that out.", "Holes, at the zone-boundary point k = (0.5, 0.5, −0.5): the conductivity mass is 10, and α uses ⟨√m⟩² = 16. Summed over the polar modes, α is 11.45, and with a mean phonon of 58 meV the length √(ħ/2mω) is 2.0 Å. The polaron is bound by 981 meV, and its mass is 7100. With the band's anisotropy, the coupling is taken to add to the polaron's mass as α = 14.58 would in a round band. By direction and band, the masses run from about 5.2 to 95 or more, so one mass stands for them only roughly. The polaron's binding and mass are unsure, since so strongly coupled a carrier may well trap itself and hop, which a large polaron's model doesn't describe. None of these numbers for the holes counts as a value, since in r²SCAN another valley at a point near k = (0.22, 0, −0.3), or a flat stretch of the band, lies within 0.05 eV of their edge, and the model leaves that out."]}, "run_times": {"this_property": ["r²SCAN DFPT Γ-point phonons, permittivity and Born charges with their ground state (15 atoms, 96 k-points, 256-point k-mesh for the field's response in a reduced basis): 11 min on 16 vCPUs (AMD EPYC).", "r²SCAN single point with band energies, 2 runs (15 atoms, 48 k-points): 9 s (bands at 105 k-points) and 11 s (bands at 189 k-points) on 16 vCPUs (AMD EPYC).", "r²SCAN single point with band energies, 6 runs (15 atoms, 48 k-points): from 12 s (bands at 15 k-points) to 17 s (bands at 52 k-points) on 4 vCPUs (AMD EPYC), summing to 84 s.", "Together these used 3.2 vCPU-hours."]}}